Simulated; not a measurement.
{"formula": "C18H20N2O4S2", "space_group": "P-1", "property": "electric field gradients and quadrupole couplings", "method": {"name": "r²SCAN+rVV10", "program": "dft", "known_error": "In our tests on 74 crystals, 83 quadrupole couplings of various elements lay typically 10% from the measured ones, and within 25% four times in five, though small ones can be far off."}, "notes": ["The gradients are for atoms at rest. Vzz is the tensor's principal value of largest size. A coupling is the size of eQVzz/h, for the isotope's tabulated quadrupole moment Q (Stone, IAEA, INDC(NDS)-0833, 2021). A site's number counts its element's sites in the structure's order.", "Our tests had no ²H, and no ¹⁴N in a molecule. Where water or a CH₃, NH₃ or NH₄ group turns, a measured coupling is an average, and can be far smaller.", "The remaining notes are on the crystal's structure and ground state.", "In a crystal of molecules, the gap in r²SCAN+rVV10 was typically 35 to 45% narrower than by G₀W₀ in our tests."], "values": {"sites": {"C1": {"Vzz_1e21_V_per_m2": 3.03, "asymmetry": 0.03}, "C2": {"Vzz_1e21_V_per_m2": -2.17, "asymmetry": 0.31}, "C3": {"Vzz_1e21_V_per_m2": 3.05, "asymmetry": 0.18}, "C4": {"Vzz_1e21_V_per_m2": 3.38, "asymmetry": 0.23}, "C5": {"Vzz_1e21_V_per_m2": 2.18, "asymmetry": 0.06}, "C6": {"Vzz_1e21_V_per_m2": 3.0, "asymmetry": 0.27}, "C7": {"Vzz_1e21_V_per_m2": 3.24, "asymmetry": 0.03}, "C8": {"Vzz_1e21_V_per_m2": 3.32, "asymmetry": 0.19}, "C9": {"Vzz_1e21_V_per_m2": 2.15, "asymmetry": 0.61}, "H1": {"Vzz_1e21_V_per_m2": 2.88, "asymmetry": 0.04, "isotope": "2H", "quadrupole_coupling_size_MHz": 0.199, "highest_NQR_line_MHz": 0.151}, "H2": {"Vzz_1e21_V_per_m2": 2.7, "asymmetry": 0.03, "isotope": "2H", "quadrupole_coupling_size_MHz": 0.186, "highest_NQR_line_MHz": 0.141}, "H3": {"Vzz_1e21_V_per_m2": 2.84, "asymmetry": 0.05, "isotope": "2H", "quadrupole_coupling_size_MHz": 0.196, "highest_NQR_line_MHz": 0.15}, "H4": {"Vzz_1e21_V_per_m2": 2.65, "asymmetry": 0.03, "isotope": "2H", "quadrupole_coupling_size_MHz": 0.183, "highest_NQR_line_MHz": 0.139}, "H5": {"Vzz_1e21_V_per_m2": 2.89, "asymmetry": 0.06, "isotope": "2H", "quadrupole_coupling_size_MHz": 0.2, "highest_NQR_line_MHz": 0.153}, "H6": {"Vzz_1e21_V_per_m2": 2.68, "asymmetry": 0.03, "isotope": "2H", "quadrupole_coupling_size_MHz": 0.185, "highest_NQR_line_MHz": 0.141}, "H7": {"Vzz_1e21_V_per_m2": 2.6, "asymmetry": 0.06, "isotope": "2H", "quadrupole_coupling_size_MHz": 0.18, "highest_NQR_line_MHz": 0.137}, "H8": {"Vzz_1e21_V_per_m2": 2.86, "asymmetry": 0.05, "isotope": "2H", "quadrupole_coupling_size_MHz": 0.197, "highest_NQR_line_MHz": 0.151}, "H9": {"Vzz_1e21_V_per_m2": 2.62, "asymmetry": 0.03, "isotope": "2H", "quadrupole_coupling_size_MHz": 0.181, "highest_NQR_line_MHz": 0.137}, "H10": {"Vzz_1e21_V_per_m2": 2.58, "asymmetry": 0.08, "isotope": "2H", "quadrupole_coupling_size_MHz": 0.178, "highest_NQR_line_MHz": 0.137}, "O1": {"Vzz_1e21_V_per_m2": 12.2, "asymmetry": 0.12, "isotope": "17O", "quadrupole_coupling_size_MHz": 7.53, "highest_NQR_line_MHz": 2.25}, "O2": {"Vzz_1e21_V_per_m2": 12.1, "asymmetry": 0.14, "isotope": "17O", "quadrupole_coupling_size_MHz": 7.52, "highest_NQR_line_MHz": 2.25}, "N": {"Vzz_1e21_V_per_m2": -8.96, "asymmetry": 0.28, "Vzz_axis": "at 51° to its shortest bond (to C)", "isotope": "14N", "quadrupole_coupling_size_MHz": 4.43, "highest_NQR_line_MHz": 3.63}, "S": {"Vzz_1e21_V_per_m2": -1.52, "asymmetry": 0.15, "isotope": "33S", "quadrupole_coupling_size_MHz": 2.56, "highest_NQR_line_MHz": 1.28}}}, "structure": {"cell": {"a": 6.837, "b": 7.888, "c": 8.526, "alpha": 90.67, "beta": 68.83, "gamma": 88.21}, "sites": [["C", "2i", 0.0276, 0.066, 0.1738], ["C", "2i", 0.0696, 0.18, 0.6568], ["C", "2i", 0.116, 0.057, 0.7555], ["C", "2i", 0.1165, 0.8192, 0.3741], ["C", "2i", 0.1711, 0.5016, 0.7315], ["C", "2i", 0.2181, 0.0653, 0.2001], ["C", "2i", 0.2593, 0.943, 0.3024], ["C", "2i", 0.3789, 0.1874, 0.1206], ["C", "2i", 0.4678, 0.5871, 0.0446], ["H", "2i", -0.0036, 0.1619, 0.0952], ["H", "2i", 0.0115, 0.5457, 0.7492], ["H", "2i", 0.1503, 0.7226, 0.4508], ["H", "2i", 0.1819, 0.4475, 0.8456], ["H", "2i", 0.2619, 0.0605, 0.7781], ["H", "2i", 0.2816, 0.6027, 0.6849], ["H", "2i", 0.3241, 0.6358, 0.0276], ["H", "2i", 0.4042, 0.943, 0.3266], ["H", "2i", 0.4321, 0.5718, 0.1793], ["H", "2i", 0.5212, 0.1752, 0.1522], ["O", "2i", 0.2177, 0.405, 0.4244], ["O", "2i", 0.4572, 0.2762, 0.5542], ["N", "2i", 0.3606, 0.2997, 0.0206], ["S", "2i", 0.2495, 0.3415, 0.5721]], "relaxed_in": "r²SCAN+rVV10", "starting_structure": "a measured one from the Crystallography Open Database"}, "ground_state": {"method": "r²SCAN+rVV10", "program": "dft", "energy_above_hull_meV_per_atom": 231, "magnetic_order": "none"}, "notes_on_the_results": {"notes": ["By Löwdin's projections, N's p orbital along the axis of Vzz holds 1.59 electrons, and the two across it 1.14 each on average. These counts move charge from anions to cations, so they compare only between sites with like neighbours, and to about 0.03 electron. In our tests such counts followed large changes of a gradient, but not always those of about 10%.", "The remaining notes are on the crystal's structure and ground state.", "Its volume ends 7% smaller than in the measured structure from which it began. The calculation leaves out thermal and zero-point expansion."]}, "run_times": {"this_property": ["r²SCAN+rVV10 single point with electric field gradients (46 atoms, 120 k-points): 21 s on 16 vCPUs (AMD EPYC).", "r²SCAN+rVV10 single point (46 atoms, 120 k-points): 35 s on 16 vCPUs (AMD EPYC).", "Together these used 15 vCPU-minutes."]}}